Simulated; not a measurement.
{"formula": "RbHSO4", "space_group": "P2_1/c", "property": "orbital make-up of the electronic states", "method": {"name": "r²SCAN, with Löwdin's projections of the states", "program": "our DFT code", "known_error": "In our tests on 61 crystals, our DFT code and VASP agreed within 0.05 eV on a centre and 1 point on a share nine times in ten, but another choice of orbitals often changes a share by 10 to 60% of itself, and typically moves a centre by 0.1 eV, or by 0.3 for an early metal's d and 0.7 for a metal's p."}, "notes": ["Our DFT code projects the states on free atoms' orbitals, made orthogonal by Löwdin's method, and our own script averages over energy, so counts and shares are approximate.", "A shell's centre is the mean energy of the middle 80% of its filled states, over all its element's atoms, and its marks are the means around their 10% and 90% points. Its count includes its share of the bonds, so a formally empty shell has one too.", "Energies are from the valence-band top, and states are counted down to −12 eV, or −17 for Rb 4p. A shell may have gaps between its marks, so its centre is a mean and needn't be a level. Weight in a distant band can pull a mark far out, and the centre too.", "The shares of the highest filled and the lowest empty state are means over any states that are degenerate with them. Those within 0.3 eV can differ, since a flatter band nearby can outweigh that state.", "These states are calculated without spin–orbit coupling, which would split Rb 4p.", "The remaining notes are on the crystal's structure and ground state.", "The gap in r²SCAN is typically 20 to 30% too narrow, by our tests."], "caution": "Some of these results are doubtful; see the notes after them.", "values": {"filled_shells": {"Rb 4p": {"electrons_per_atom": 6.0, "centre_eV": -7.96, "lower_mark_eV": -8.1, "upper_mark_eV": -7.5}, "H 1s": {"electrons_per_atom": 0.4, "centre_eV": -8.4, "lower_mark_eV": -10.2, "upper_mark_eV": -4.0}, "S 3p": {"electrons_per_atom": 1.3, "centre_eV": -5.93, "lower_mark_eV": -8.9, "upper_mark_eV": -3.4}, "O 2p": {"electrons_per_atom": 4.9, "centre_eV": -2.72, "lower_mark_eV": -7.0, "upper_mark_eV": -0.3}}, "shares_within_0.3_eV_of_the_valence_band_top_percent": {"O 2p": 99, "the rest": 1}, "shares_within_0.3_eV_of_the_conduction_band_bottom_percent": {"O 2p": 4, "H 1s": 3, "the rest": 92}, "shares_of_the_highest_filled_state_percent": {"O 2p": 99, "the rest": 1}, "shares_of_the_lowest_empty_state_percent": {"O 2p": 3, "H 1s": 3, "the rest": 94}}, "structure": {"cell": {"a": 14.223, "b": 4.617, "c": 14.695, "beta": 119.87}, "sites": [["Rb", "4e", 0.1224, 0.1218, 0.4174], ["Rb", "4e", 0.3767, 0.7065, 0.3375], ["H", "4e", 0.1374, 0.7054, 0.6136], ["H", "4e", 0.3766, 0.206, 0.1415], ["S", "4e", 0.126, 0.2055, 0.1748], ["S", "4e", 0.3717, 0.7285, 0.5798], ["O", "4e", 0.0337, 0.0892, 0.18], ["O", "4e", 0.1006, 0.0188, 0.6185], ["O", "4e", 0.1487, 0.002, 0.1014], ["O", "4e", 0.2248, 0.2131, 0.2766], ["O", "4e", 0.2853, 0.6036, 0.4835], ["O", "4e", 0.3332, 0.5337, 0.1196], ["O", "4e", 0.4112, 0.4883, 0.6685], ["O", "4e", 0.4673, 0.6925, 0.0733]], "relaxed_in": "r²SCAN", "starting_structure": "a measured one from the Crystallography Open Database"}, "ground_state": {"method": "r²SCAN", "program": "our DFT code", "energy_above_hull_meV_per_atom": 0, "magnetic_order": "none"}, "notes_on_the_results": {"notes": ["What a shell has below the lowest energy that is counted, as in the 2s bands of N, O and F, is left out, so its count can be short. That limit may run through a band here, so the marks and centres of H 1s may depend on it.", "The highest energy at which Rb 4p holds most of the states is −7.80 eV, and the next band begins 0.35 eV above that.", "The rest of the states lies in shells that aren't named, such as most elements' outer s, or in no orbital, as between the atoms. At the conduction-band bottom it is so large that the named shells are a poor description. Most metals' empty p shells aren't projected on, so their neighbours' counts and shares take in part of that weight."]}, "run_times": {"this_property": ["Our DFT code, r²SCAN single point with density of states (56 atoms, 54 k-points, 300-point k-mesh for the density of states): 2.8 min on 16 vCPUs (AMD EPYC)."]}}